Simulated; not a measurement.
{"material": "P6₃/mcm Nb₅N₆(0001) on Pnnm NiSb₂(101)", "family": "joints between two conductors", "design": {"substrate": "NiSb2", "film": "Nb5N6", "fit": 1}, "method": "One abrupt interface between two stoichiometric slabs in vacuum, at 0 K, with the film strained to the substrate. Indices are on the axes of each space group's standard setting. Each crystal was relaxed beforehand in r²SCAN+rVV10 in VASP. The learned potential PET-MAD ranked its faces and endings, and with D3 chose the arrangement, and but for magnetic metals and some other magnets set the film's thinning and inner displacements and each slab's far face, which DFT holds as they are. r²SCAN+rVV10 in our DFT code (PAW, 480 eV, dipole correction) relaxed up to 6 Å on each side of the interface, and the same atoms of each slab alone, for up to three pairs of endings. The values are those of the pair with the highest work of separation less the cost of its two cuts, which is the potential's less what the bare slabs gain in DFT.", "check_against_measurements": {"summary": "The works were compared with published values for 30 pairs. The 6 pairs of solid elements, whose values rest on estimated surface energies, were 0.27 J/m² off (root mean square), but the 24 of a metal on a carbide, nitride or boride, mostly measured as liquid drops and then raised by 28% (the median by which the solid metals' calculated surface energies exceed their liquids' measured surface tensions), were 1.3 J/m² too high on average, and their differences hardly beat predicting none (1.15 against 1.26 J/m²). The work functions of 41 faces, nearly all of elements, were 0.31 eV off, and 0.11 eV too low on average. Works between other compounds, and the distance, are unchecked. About a fifth of the library was added after this comparison: most of its magnets, ordered alloys and semimetals, every crystal of over 24 atoms, and those with Pr, Nd or a noble gas.", "properties": {"work of separation": {"bar": "missed, with an error in a change of 1.18 J/m², against a bar of 0.45 and 1.44 for predicting no change", "least_change_taken_as_resolved": "1.45 J/m²"}, "contact potential": {"bar": "missed, with an error in a change of 0.41 eV, against a bar of 0.30 and 0.82 for predicting no change", "least_change_taken_as_resolved": "0.45 eV"}}}, "warnings": ["Nothing tests how far the two crystals would react in time, or whether this interface could be grown. Other faces, endings or oxygen contents can give very different values."], "substrate": {"formula": "NiSb2", "space_group": "Pnnm", "lattice_lengths_A": [5.172, 6.294, 3.848], "face": "(101)", "cells_in_the_ending": 1, "outer_planes_before_relaxing": "Sb₂, Ni₂ at 0.7 Å, Sb₂ at 1.4 Å", "on_the_relaxed_bare_face": "each element's outermost atom lies at a depth of 0.0 Å for Sb and 0.7 Å for Ni", "bare_work_function_eV": 4.73}, "film": {"formula": "Nb5N6", "space_group": "P6_3/mcm", "lattice_lengths_A": [5.2, 5.2, 10.387], "face": "(0001)", "cells_in_the_ending": 1, "outer_planes_before_relaxing": "Nb, N₃ at 1.3 Å, Nb₃ at 2.6 Å (the cut goes through a plane of Nb₂, and leaves it partly filled, with Nb)", "on_the_relaxed_bare_face": "each element's outermost atom lies at a depth of 0.0 Å for Nb and 0.9 Å for N", "note": "The lattice lengths are the unstrained crystal's, and the bare levels the strained film's.", "bare_work_function_eV": 3.47}, "fit": "5 cells of Nb₅N₆(0001) on 3 of NiSb₂(101), with [1-100] along [1-1-1], in 121.7 Å² and 237 atoms; the film is strained by +4.3% and −0.3% in the plane and −1.3% along its normal", "values": {"work_of_separation_J_per_m2": 1.88, "shortest_distance_across_A": 2.55, "contact_potential_eV": -1.26}, "standard_errors": {}, "definitions": {"work_of_separation_J_per_m2": "The energy to part the interface into two relaxed slabs, with the film still strained.", "shortest_distance_across_A": "The shortest distance between an atom of the substrate and one of the film.", "contact_potential_eV": "The film's work function less the substrate's, on the bare faces that join."}, "search": ["the learned potential PET-MAD, with D3's dispersion, relaxed 32 placings, and has a work of separation of 2.13 J/m² for this one", "NiSb₂ ends, before relaxing and in one cell of its face, in Sb₂, Ni₂ at 0.7 Å, Sb₂ at 1.4 Å", "Nb₅N₆ ends, before relaxing and in one cell of its face, in Nb, N₃ at 1.3 Å, Nb₃ at 2.6 Å (the cut goes through a plane of Nb₂, and leaves it partly filled, with Nb)"], "other_endings": [], "bonding": "shortest distance across 2.55 Å (Nb–Ni, the film's atom first); contacts within 1.17 times their covalent radii and 0.7 Å of both atoms' shortest: Nb–Ni 3.3 per nm² at 2.55–3.00 Å, Nb–Sb 7.4 per nm² at 2.80–3.36 Å", "structure": {"cell_A": [[6.294, 6.446, 0.0], [-12.589, 6.446, 0.0], [0.0, 0.0, 40.32]], "symbols": "Sb Sb Ni Ni Sb Sb Sb Sb Ni Ni Sb Sb Sb Sb Ni Ni Sb Sb Sb Sb Ni Ni Sb Sb Sb Sb Ni Ni Sb Sb Sb Sb Ni Ni Sb Sb Sb Sb Ni Ni Sb Sb Sb Sb Ni Ni Sb Sb Sb Sb Ni Ni Sb Sb Sb Sb Ni Ni Sb Sb Sb Sb Ni Ni Sb Sb Sb Sb Ni Ni Sb Sb Nb N N N Nb Nb Nb N N N Nb Nb N N N Nb Nb Nb N N N Nb Nb N N N Nb Nb Nb N N N Nb Nb N N N Nb Nb Nb N N N Nb Nb N N N Nb Nb Nb N N N Nb Nb N N N Nb Nb Nb N N N Nb Nb N N N Nb Nb Nb N N N Nb Nb N N N Nb Nb Nb N N N Nb Nb N N N Nb Nb Nb N N N Nb Nb N N N Nb Nb Nb N N N Nb Nb N N N Nb Nb Nb N N N Nb Nb N N N Nb Nb Nb N N N Nb Nb N N N Nb Nb Nb N N N Nb Nb N N N Nb Nb Nb N N N Nb Nb N N N Nb Nb Nb N N N Nb", "substrate_atoms": 72, "positions_from_the_learned_potential_A": [[-10.38, 5.51, 6.63], [-5.36, 8.73, 6.62], [-6.24, 6.53, 7.41], [-3.2, 9.75, 7.42], [-2.28, 7.42, 7.8], [-7.15, 4.2, 7.8], [-4.05, 10.04, 9.69], [-5.39, 6.81, 9.69], [-6.31, 10.96, 10.28], [-3.13, 7.74, 10.28], [-8.56, 5.44, 10.97], [-0.89, 8.66, 10.97], [-4.01, 7.85, 12.69], [-5.43, 11.09, 12.69], [-6.26, 8.77, 13.36], [-9.48, 5.55, 13.36], [-2.22, 9.7, 13.94], [-7.2, 6.48, 13.9], [-10.44, 5.61, 15.84], [-5.4, 8.95, 15.85], [-6.36, 6.69, 16.26], [-3.08, 9.84, 16.26], [-2.15, 7.61, 16.91], [-7.18, 4.46, 16.91], [2.21, 5.51, 6.63], [0.94, 2.29, 6.62], [0.05, 0.08, 7.41], [3.09, 3.31, 7.42], [-8.58, 7.42, 7.8], [-7.15, 10.64, 7.8], [2.24, 3.59, 9.69], [-11.69, 6.81, 9.69], [-0.02, 4.51, 10.28], [-9.42, 7.74, 10.28], [4.03, 5.44, 10.97], [-7.18, 8.66, 10.97], [-10.34, 7.85, 12.69], [0.88, 4.62, 12.69], [0.0, 2.33, 13.38], [3.13, 5.55, 13.38], [-8.52, 9.7, 13.93], [5.39, 6.48, 14.0], [2.29, 5.75, 15.9], [0.84, 2.48, 15.87], [-0.09, 0.16, 16.4], [3.14, 3.44, 16.23], [-8.65, 7.59, 16.61], [-7.25, 10.76, 17.05], [-4.08, 5.51, 6.63], [0.94, 8.73, 6.62], [0.05, 6.53, 7.41], [-3.2, 3.31, 7.42], [4.01, 7.42, 7.8], [-0.86, 4.2, 7.8], [-4.05, 3.59, 9.69], [0.9, 6.81, 9.69], [-6.31, 4.51, 10.28], [3.16, 7.74, 10.28], [-2.26, 5.44, 10.97], [-0.89, 2.21, 10.97], [2.29, 7.87, 12.7], [-5.38, 4.62, 12.68], [0.04, 8.78, 13.36], [-3.14, 5.56, 13.41], [-2.25, 3.25, 14.03], [-0.86, 6.47, 13.98], [-4.05, 5.78, 15.9], [0.91, 8.96, 15.87], [0.02, 6.62, 16.33], [-3.1, 3.49, 16.43], [-2.31, 1.21, 17.11], [-0.85, 4.41, 17.08], [-7.45, 8.33, 33.7], [-8.65, 9.57, 32.85], [-5.82, 8.74, 32.83], [-7.87, 6.68, 32.84], [-3.23, 6.25, 31.51], [-9.19, 7.91, 31.5], [-6.15, 6.98, 31.51], [-7.9, 6.67, 30.21], [-8.67, 9.61, 30.2], [-5.79, 8.71, 30.21], [-4.53, 7.44, 28.96], [-7.44, 8.35, 28.95], [-9.09, 7.85, 27.7], [-3.31, 6.17, 27.7], [-6.2, 7.08, 27.7], [-8.76, 9.6, 26.38], [-7.85, 6.57, 26.39], [-5.77, 8.8, 26.38], [-3.31, 6.18, 25.07], [-6.2, 7.09, 25.07], [-9.09, 7.84, 25.07], [-7.45, 8.35, 23.82], [-4.53, 7.43, 23.81], [-8.68, 9.62, 22.58], [-5.79, 8.71, 22.59], [-7.9, 6.67, 22.57], [-3.24, 6.23, 21.23], [-9.18, 7.91, 21.27], [-6.16, 6.99, 21.25], [-7.86, 6.72, 19.96], [-8.63, 9.56, 19.97], [-5.81, 8.75, 19.98], [-7.43, 8.38, 19.0], [1.36, 5.75, 33.7], [0.17, 6.99, 32.85], [2.99, 6.17, 32.83], [0.94, 4.1, 32.84], [-7.01, 10.11, 31.51], [-0.38, 5.33, 31.5], [2.66, 4.4, 31.51], [0.92, 4.09, 30.21], [0.14, 7.03, 30.2], [3.02, 6.13, 30.21], [4.28, 4.86, 28.96], [1.37, 5.77, 28.95], [-0.28, 5.27, 27.7], [-7.09, 10.04, 27.7], [2.61, 4.51, 27.7], [0.05, 7.02, 26.38], [0.96, 3.99, 26.39], [3.04, 6.22, 26.38], [-7.09, 10.04, 25.07], [2.61, 4.51, 25.07], [-0.28, 5.27, 25.07], [1.36, 5.77, 23.81], [4.28, 4.86, 23.81], [0.14, 7.03, 22.56], [3.01, 6.13, 22.56], [0.91, 4.08, 22.55], [-7.0, 10.11, 21.29], [-0.38, 5.32, 21.26], [2.65, 4.42, 21.23], [0.94, 4.14, 19.92], [0.17, 6.95, 19.91], [2.95, 6.16, 19.93], [1.31, 5.75, 18.92], [0.1, 0.59, 33.7], [-1.09, 1.83, 32.85], [-10.86, 7.45, 32.83], [-6.61, 11.84, 32.84], [-8.27, 4.96, 31.51], [4.66, 6.62, 31.5], [-4.89, 12.14, 31.51], [-6.64, 11.82, 30.21], [-1.12, 1.88, 30.2], [-10.83, 7.42, 30.21], [-9.57, 6.15, 28.96], [0.11, 0.61, 28.95], [4.76, 6.56, 27.7], [-8.35, 4.89, 27.7], [-11.24, 5.79, 27.7], [-1.21, 1.86, 26.38], [-6.59, 11.73, 26.39], [-10.81, 7.51, 26.38], [-8.35, 4.89, 25.07], [-11.24, 5.8, 25.07], [4.76, 6.56, 25.07], [0.11, 0.61, 23.82], [-9.57, 6.15, 23.81], [-1.12, 1.88, 22.56], [-10.83, 7.43, 22.56], [-6.64, 11.83, 22.58], [-8.26, 4.96, 21.27], [4.65, 6.62, 21.27], [-4.9, 12.16, 21.26], [-6.62, 11.87, 19.97], [-1.07, 1.8, 19.94], [-10.89, 7.44, 19.93], [0.08, 0.55, 18.95], [-2.42, 9.62, 33.7], [-3.61, 10.86, 32.85], [-0.79, 10.03, 32.83], [-2.84, 7.97, 32.84], [1.81, 7.54, 31.51], [-4.15, 9.19, 31.5], [-1.11, 8.27, 31.51], [-2.86, 7.96, 30.21], [-3.64, 10.9, 30.2], [-0.76, 10.0, 30.21], [0.51, 8.73, 28.96], [-2.41, 9.63, 28.95], [-4.06, 9.14, 27.7], [1.72, 7.46, 27.7], [-1.16, 8.37, 27.7], [-3.72, 10.89, 26.38], [-2.82, 7.86, 26.39], [-7.03, 3.65, 26.38], [1.72, 7.46, 25.07], [-1.17, 8.38, 25.07], [-4.05, 9.13, 25.07], [-2.4, 9.63, 23.83], [0.51, 8.73, 23.81], [-3.63, 10.91, 22.59], [-0.75, 10.0, 22.59], [-2.86, 7.94, 22.59], [1.8, 7.51, 21.23], [-4.15, 9.2, 21.3], [-1.13, 8.27, 21.28], [-2.85, 7.99, 20.01], [-3.61, 10.86, 19.96], [-0.83, 10.01, 20.0], [-2.45, 9.63, 19.0], [-3.68, 4.46, 33.7], [-4.87, 5.7, 32.85], [-2.05, 4.88, 32.83], [-4.1, 2.81, 32.84], [0.55, 2.38, 31.51], [-5.41, 4.04, 31.5], [-2.37, 3.11, 31.51], [-4.12, 2.8, 30.21], [-4.89, 5.74, 30.2], [-2.02, 4.84, 30.21], [-0.75, 3.57, 28.96], [-3.67, 4.48, 28.95], [-5.31, 3.98, 27.7], [0.46, 2.31, 27.7], [-2.42, 3.22, 27.7], [-4.98, 5.73, 26.38], [-4.08, 2.7, 26.39], [-2.0, 4.93, 26.38], [0.46, 2.31, 25.07], [-2.43, 3.22, 25.07], [-5.31, 3.98, 25.07], [-3.67, 4.47, 23.81], [-0.75, 3.57, 23.81], [-4.9, 5.74, 22.55], [-2.02, 4.83, 22.56], [-4.13, 2.79, 22.55], [0.55, 2.36, 21.24], [-5.41, 4.04, 21.24], [-2.39, 3.11, 21.25], [-4.1, 2.83, 19.91], [-4.83, 5.64, 19.88], [-2.08, 4.86, 19.95], [-3.64, 4.41, 18.91]], "relaxed_positions_A": [[-10.38, 5.51, 6.63], [-5.36, 8.73, 6.62], [-6.24, 6.53, 7.41], [-3.2, 9.75, 7.42], [-2.28, 7.42, 7.8], [-7.15, 4.2, 7.8], [-4.05, 10.04, 9.69], [-5.39, 6.81, 9.69], [-6.31, 10.96, 10.28], [-3.13, 7.74, 10.28], [-8.56, 5.44, 10.97], [-0.89, 8.66, 10.97], [-4.01, 7.82, 12.69], [-5.46, 11.06, 12.7], [-6.27, 8.73, 13.37], [-9.49, 5.49, 13.36], [-2.22, 9.65, 13.98], [-7.23, 6.44, 13.91], [-10.47, 5.56, 15.86], [-5.41, 8.93, 15.91], [-6.38, 6.66, 16.24], [-3.08, 9.81, 16.32], [-2.2, 7.55, 16.96], [-7.17, 4.44, 16.93], [2.21, 5.51, 6.63], [0.94, 2.29, 6.62], [0.05, 0.08, 7.41], [3.09, 3.31, 7.42], [-8.58, 7.42, 7.8], [-7.15, 10.64, 7.8], [2.24, 3.59, 9.69], [-11.69, 6.81, 9.69], [-0.02, 4.51, 10.28], [-9.42, 7.74, 10.28], [4.03, 5.44, 10.97], [-7.18, 8.66, 10.97], [-10.33, 7.81, 12.72], [0.87, 4.58, 12.69], [-0.0, 2.28, 13.38], [3.12, 5.5, 13.36], [-8.53, 9.67, 14.02], [5.36, 6.45, 14.04], [2.27, 5.69, 15.88], [0.81, 2.44, 15.9], [-0.12, 0.14, 16.46], [3.12, 3.39, 16.32], [-8.69, 7.53, 16.65], [-7.27, 10.75, 17.09], [-4.08, 5.51, 6.63], [0.94, 8.73, 6.62], [0.05, 6.53, 7.41], [-3.2, 3.31, 7.42], [4.01, 7.42, 7.8], [-0.86, 4.2, 7.8], [-4.05, 3.59, 9.69], [0.9, 6.81, 9.69], [-6.31, 4.51, 10.28], [3.16, 7.74, 10.28], [-2.26, 5.44, 10.97], [-0.89, 2.21, 10.97], [2.3, 7.83, 12.71], [-5.4, 4.57, 12.69], [0.04, 8.72, 13.37], [-3.16, 5.51, 13.39], [-2.25, 3.21, 14.07], [-0.89, 6.43, 14.02], [-4.08, 5.74, 15.87], [0.88, 8.9, 15.9], [-0.0, 6.57, 16.38], [-3.15, 3.47, 16.47], [-2.38, 1.18, 17.14], [-0.89, 4.37, 17.12], [-7.47, 8.34, 33.71], [-8.66, 9.58, 32.86], [-5.84, 8.75, 32.84], [-7.89, 6.69, 32.85], [-3.25, 6.26, 31.52], [-9.21, 7.91, 31.51], [-6.17, 6.99, 31.52], [-7.92, 6.68, 30.22], [-8.69, 9.62, 30.22], [-5.81, 8.72, 30.22], [-4.55, 7.45, 28.97], [-7.46, 8.35, 28.96], [-9.11, 7.86, 27.71], [-3.33, 6.18, 27.71], [-6.22, 7.09, 27.71], [-8.78, 9.61, 26.4], [-7.87, 6.58, 26.4], [-5.79, 8.81, 26.4], [-3.33, 6.18, 25.08], [-6.22, 7.09, 25.08], [-9.11, 7.85, 25.08], [-7.48, 8.36, 23.75], [-4.55, 7.44, 23.86], [-8.71, 9.63, 22.61], [-5.8, 8.74, 22.62], [-7.91, 6.67, 22.6], [-3.23, 6.24, 21.27], [-9.2, 7.92, 21.29], [-6.16, 6.99, 21.27], [-7.88, 6.73, 20.0], [-8.64, 9.58, 20.02], [-5.82, 8.77, 20.02], [-7.46, 8.4, 19.01], [1.34, 5.76, 33.71], [0.15, 7.0, 32.86], [2.97, 6.17, 32.84], [0.92, 4.11, 32.85], [-7.02, 10.12, 31.52], [-0.4, 5.34, 31.51], [2.65, 4.41, 31.52], [0.9, 4.1, 30.22], [0.12, 7.04, 30.22], [3.0, 6.14, 30.22], [4.26, 4.87, 28.97], [1.35, 5.78, 28.96], [-0.3, 5.28, 27.71], [-7.11, 10.05, 27.71], [2.59, 4.51, 27.71], [0.03, 7.03, 26.4], [0.94, 4.0, 26.4], [3.02, 6.23, 26.4], [-7.11, 10.05, 25.08], [2.59, 4.52, 25.08], [-0.3, 5.27, 25.08], [1.33, 5.79, 23.75], [4.26, 4.87, 23.87], [0.11, 7.04, 22.59], [3.01, 6.16, 22.6], [0.9, 4.08, 22.6], [-7.0, 10.13, 21.31], [-0.39, 5.33, 21.28], [2.64, 4.42, 21.27], [0.93, 4.15, 19.98], [0.18, 6.96, 19.96], [2.95, 6.16, 19.98], [1.32, 5.76, 18.94], [0.08, 0.6, 33.71], [-1.11, 1.84, 32.86], [-10.88, 7.46, 32.84], [-6.63, 11.85, 32.85], [-8.28, 4.97, 31.52], [4.64, 6.62, 31.51], [-4.91, 12.14, 31.52], [-6.66, 11.83, 30.22], [-1.14, 1.88, 30.22], [-10.85, 7.43, 30.22], [-9.58, 6.16, 28.97], [0.09, 0.62, 28.96], [4.74, 6.57, 27.71], [-8.37, 4.89, 27.71], [-11.25, 5.8, 27.71], [-1.23, 1.87, 26.4], [-6.61, 11.74, 26.4], [-10.83, 7.52, 26.4], [-8.37, 4.89, 25.08], [-11.26, 5.81, 25.08], [4.74, 6.56, 25.08], [0.07, 0.64, 23.75], [-9.59, 6.16, 23.87], [-1.15, 1.9, 22.6], [-10.83, 7.45, 22.6], [-6.65, 11.82, 22.61], [-8.26, 4.97, 21.29], [4.64, 6.63, 21.3], [-4.91, 12.15, 21.28], [-6.63, 11.88, 20.02], [-1.07, 1.82, 19.99], [-10.89, 7.44, 19.98], [0.07, 0.57, 18.97], [-2.44, 9.62, 33.71], [-3.63, 10.87, 32.86], [-0.81, 10.04, 32.84], [-2.85, 7.98, 32.85], [1.79, 7.54, 31.52], [-4.17, 9.2, 31.51], [-1.13, 8.28, 31.52], [-2.88, 7.96, 30.22], [-3.65, 10.91, 30.22], [-0.77, 10.01, 30.22], [0.49, 8.74, 28.97], [-2.43, 9.64, 28.96], [-4.07, 9.14, 27.71], [1.7, 7.47, 27.71], [-1.18, 8.38, 27.71], [-3.74, 10.89, 26.4], [-2.84, 7.87, 26.4], [-7.05, 3.65, 26.4], [1.7, 7.47, 25.08], [-1.18, 8.38, 25.08], [-4.07, 9.14, 25.08], [-2.44, 9.66, 23.75], [0.48, 8.74, 23.86], [-3.66, 10.92, 22.61], [-0.76, 10.03, 22.62], [-2.88, 7.94, 22.62], [1.81, 7.52, 21.27], [-4.17, 9.21, 21.31], [-1.14, 8.27, 21.29], [-2.88, 8.0, 20.05], [-3.61, 10.87, 20.0], [-0.84, 10.01, 20.04], [-2.46, 9.63, 19.01], [-3.69, 4.47, 33.71], [-4.89, 5.71, 32.86], [-2.06, 4.88, 32.84], [-4.11, 2.82, 32.85], [0.53, 2.39, 31.52], [-5.43, 4.05, 31.51], [-2.39, 3.12, 31.52], [-4.14, 2.81, 30.22], [-4.91, 5.75, 30.22], [-2.03, 4.85, 30.22], [-0.77, 3.58, 28.97], [-3.68, 4.49, 28.96], [-5.33, 3.99, 27.71], [0.45, 2.32, 27.71], [-2.44, 3.22, 27.71], [-5.0, 5.74, 26.4], [-4.09, 2.71, 26.4], [-2.02, 4.94, 26.4], [0.45, 2.32, 25.08], [-2.44, 3.23, 25.08], [-5.33, 3.98, 25.08], [-3.7, 4.5, 23.74], [-0.78, 3.58, 23.86], [-4.92, 5.76, 22.58], [-2.02, 4.86, 22.6], [-4.14, 2.79, 22.59], [0.55, 2.38, 21.27], [-5.43, 4.04, 21.27], [-2.39, 3.11, 21.27], [-4.12, 2.84, 19.98], [-4.85, 5.66, 19.95], [-2.09, 4.85, 19.99], [-3.67, 4.41, 18.94]], "largest_force_eV_per_A": 0.061}, "run_times": ["structure search with the learned potential PET-MAD and D3 (237 atoms): 450 s on 16 vCPUs (AMD EPYC).", "r²SCAN+rVV10 relaxation of a slab in our DFT code, 2 runs (72 to 237 atoms): 134 to 3,207 s each on 16 vCPUs (Intel Xeon).", "r²SCAN+rVV10 single point of a slab in our DFT code (237 atoms): 755 s on 60 vCPUs (Intel Xeon).", "r²SCAN+rVV10 single point of a slab in our DFT code (72 atoms): 190 s on 16 vCPUs (Intel Xeon).", "r²SCAN+rVV10 relaxation of a slab in our DFT code (165 atoms): 2,543 s on 16 vCPUs (Intel Xeon).", "r²SCAN+rVV10 single point of a slab in our DFT code (165 atoms): 1,504 s on 16 vCPUs (Intel Xeon)."]}